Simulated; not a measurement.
{"formula": "Ba3ScAs3", "space_group": "P2_1/c", "property": "effective masses", "method": {"name": "r²SCAN+rVV10 without spin–orbit coupling or phonons, as the bare bands' conductivity masses, averaged over each edge's carriers at 300 K", "program": "The DFT code and BoltzTraP2 26.3.1", "known_error": "We have no test on bands as narrow as its holes', whose masses depend strongly on the functional, and whose real carriers often hop as small polarons, while in our tests the electrons' masses of 12 semiconductors were 8% off HSE06's."}, "notes": ["A carrier's mass is the harmonic mean over directions.", "The distance to the next band is the least at one k-point, among the states within 0.1 eV of the edge.", "Coordinates of k are in the reciprocal axes of the conventional cell.", "The remaining notes are on the crystal's structure and ground state.", "The gap in r²SCAN+rVV10 is typically 20 to 30% too narrow, by our tests."], "values": {"electron_mass_mₑ": 1.4, "electron_masses_by_direction_mₑ": {"along b": 0.98, "normal to the ab plane": 1.2, "along a": 2.8}, "electron_density_of_states_mass_mₑ": 3.2, "effective_density_of_conduction_states_at_300_K_per_cm3": 1.4e+20, "conduction_bottom_at": "near k = (0.19, 0.44, −0.01)", "distance_to_the_next_conduction_band_eV": 0.0, "hole_mass_mₑ": 3.5, "hole_masses_by_direction_mₑ": {"at 3° from a": 2.6, "along b": 2.7, "at 3° from the normal to the ab plane": 9.1}, "hole_density_of_states_mass_mₑ": 5.9, "effective_density_of_valence_states_at_300_K_per_cm3": 3.6e+20, "valence_top_at": "near k = (0.47, 0.44, 0.13)", "distance_to_the_next_valence_band_eV": 0.0}, "structure": {"cell": {"a": 9.289, "b": 8.107, "c": 13.012, "beta": 97}, "sites": [["Ba", "4e", 0.085, 0.1635, 0.1283], ["Ba", "4e", 0.312, 0.7312, 0.7869], ["Ba", "4e", 0.399, 0.2321, 0.9206], ["Sc", "4e", 0.1688, 0.5851, 0.0478], ["As", "4e", 0.08, 0.0628, 0.3701], ["As", "4e", 0.2566, 0.6159, 0.5127], ["As", "4e", 0.3755, 0.0763, 0.6591]], "relaxed_in": "r²SCAN+rVV10", "starting_structure": "a calculated one from the Alexandria database"}, "ground_state": {"method": "r²SCAN+rVV10", "program": "dft", "energy_above_hull_meV_per_atom": 0, "magnetic_order": "none"}, "run_times": {"this_property": ["r²SCAN+rVV10 single point with band energies, 7 runs (28 atoms, 12 k-points): from 9 s (bands at 2 k-points) to 2.1 min (bands at 320 k-points) on 16 vCPUs (AMD EPYC), summing to 8.0 min.", "BoltzTraP2, band interpolation and Boltzmann transport (28 atoms, 16 bands, 554 irreducible k-points): 12 s on 4 vCPUs (AMD EPYC).", "Together these used 2.1 vCPU-hours."]}}